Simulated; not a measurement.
{"subject": "A step of wet etching: the Si–Br bond of Si(SiH₃)₃–Br, attacked in water by F⁻, with 1 further water molecule", "context": "The cluster is a free molecule that stands for one site of silicon after a halogen's etch, with no lattice to hold it. The etchant is met in ammonium fluoride and buffered HF. Clusters and etchants are crossed systematically, so this needn't be a workable etch, and one step's rate isn't a film's etch rate.", "cluster_smiles": "[SiH3][Si:1]([SiH3])([SiH3])[Br:2]", "etchant_smiles": "[F-:3]", "numbered_atoms": "1 is the centre, 2 leaves it, and 3 or an atom like it attacks. Protons on N, O, S and halogens are free to move, so the names are of the starting forms.", "total_charge": -1, "method": {"search": "A learned potential (OrbMol-v2), with a correction for the solvent that we fitted to DFT, searched at random for the complexes, intermediates and saddles, with protons passing directly or by way of the other molecules. It kept only paths on which the named etchant breaks the named bond, though a water may bind the centre too, and which leave the cluster's other bonds whole. So an attack by another of the molecules, on another bond or on a capping group may be faster. Most of that search ran on a quicker network that we taught to copy the potential, which then refined the lowest. All structures are closed shells, so no path by way of radicals, or of the solid's own electrons and holes, was searched.", "structures_and_vibrations": "B3LYP-D4 in PySCF, in a C-PCM continuum of water with SMD's radii (but at least 2 Å for metals), then converged the lowest candidates, followed each saddle downhill to both its ends by relaxations in short steps, and gave the vibrations, by differences of its forces. Its basis is def2-SVP on H to F, and def2-TZVP on heavier atoms without the main groups' f functions, with diffuse functions on N, chalcogens and halogens. Every structure, vibration and energy here is from DFT or beyond. ", "energies": "Final energies are single points by PySCF, in the def2-TZVPD basis with density fitting, in SMD's continuum of water at 25 °C, with SMD18's radii for Br and I and at least 2 Å for each metal. Elements past Kr have def2's scalar-relativistic core potentials, and there is no other relativity, no spin–orbit coupling and no counterpoise correction. The second continuum is C-PCM, with 1.2 times the van der Waals radii (1.32 Å for H, and at least 2.4 Å for metals) and no surface tensions. The values in a vacuum are on the same structures. There most ions with two or more negative charges don't bind their last electrons, which only the basis holds in. CCSD(T) is a composite estimate of its basis limit in a vacuum, with ωB97M-V's solvation energy added: Hartree–Fock in quadruple zeta, MP2's correlation extrapolated from triple and quadruple zeta (both by PySCF), and Psi4's DLPNO-CCSD(T) less its local MP2 in triple zeta, with its normal cut-offs, but for a tight one on pairs and looser ones on triples. The bases are jun-cc-pV(n+d)Z for H, B to F and Al to Cl, cc-pwCVnZ for the d block, and aug-cc-pwCVnZ less its highest diffuse shell for the heavier p block, with core potentials from Cu on. The d block's outer cores and the heavier p block's d shells are correlated, and other cores are frozen. On 14 small reactions of ours, the local approximation was 0.014 eV (0.6% of their mean size) from canonical CCSD(T) on average, and at most 0.04 eV (3%), and bound every complex a little too weakly. ωB97M-V was repeated in def2-QZVPPD, as a check of the basis. Psi4 repeated ωB97M-V as a second code, with PCMSolver's IEF-PCM on the same spheres, in the median of five tilings. It began from PySCF's orbitals in a small basis, and took from PySCF SMD's surface tensions and any core potentials' integrals.", "charges_and_bond_orders": "Charges, Wiberg's bond orders (both in intrinsic atomic orbitals) and frontier levels are ωB97M-V's in SMD. Atoms are numbered by their lines in that point's own structure, and angles are in degrees.", "free_energies": "A free energy adds to each method's energy the zero-point and thermal terms of a rigid rotor and harmonic oscillator, with Grimme's free-rotor entropy for soft modes, at 1 mol/L. Each state is the lowest arrangement that was found for it, with no symmetry number or entropy of conformers, so values are for one bond. Changes of conformer and of hydrogen bonds, the moves of protons away from an intermediate's centre or within the reactants' and products' complexes, and a metal's uptake of water are all taken to be fast.", "barriers_and_rates": "The barrier is the largest rise in free energy along the path, from the separate reactants, their complex, or any intermediate that is reached before that rise's top. B3LYP-D4, with estimated thermal terms, judges which minima off the path are so reached. But where such a minimum seemed deep enough to raise the barrier, and its way in lay within about 30 kJ/mol of that top, ωB97M-V at 25 °C settles it for all methods. Every method's barrier is along the path that is lowest by ωB97M-V, which needn't be its own lowest. Rates are Eyring's, with no tunnelling or recrossing. The continuum is that of pure water at 25 °C at every temperature, which is a rough stand-in for a hot or concentrated bath, and its own entropy is counted in the energy. Bringing molecules together costs a gas's entropy here, so a barrier from the separate reactants probably grows too fast with temperature, by roughly 15 kJ/mol in 100 K, and these rates give no reliable activation energy."}, "known_errors": "These calculations missed their check against measurements, in every method. On 31 measured rates of molecules in water, ωB97M-V's barriers are 13 kJ/mol (17%) off on average, which is over a hundredfold in rate. It orders 49 of 53 clearly different pairs of molecules' rates rightly, but its differences are about as far off as the measured ones are large. Against 19 etch rates of Si, Ge and their compounds, each taken as one site's barrier, it's 27 kJ/mol (30%) off, and orders only 16 of 21 clear pairs rightly, so it doesn't predict selectivities. Its 22 activation energies are 30 kJ/mol (51%) too low on average. No molecule tested an oxidation, fluoride's attack on Si, or any bond of Si or Ge but Si–O, and nothing tested HfO₂, ZrO₂, a low-k film or any III–V compound but AlN. The continuum alone hydrates a small ion too weakly, so with few waters the separate reactants lie too high, by tens of kJ/mol where there are none, and the levels above them are too low. The barrier can still be much higher, with so little water to carry a proton or hydrate the group that leaves. In our own tests, three new searches in place of the one, with an earlier and less thorough way of following them up, moved 102 barriers by 4 kJ/mol (6%) on average, 13 of them by over 10, and by at most 26. Converging and vibrating the structures again in a triple-zeta basis on every atom moved 21 smaller cases' barriers by 1.2 kJ/mol (1.4%) on average, and by at most 4. The forces leave out the grid's response. Adding it, on a finer grid, moved 34 structures' free energies by 0.3 kJ/mol on average (0.4% of a typical barrier), and by at most 3.", "separate_reactants": {"about": "The zero of every level is the cluster alone at 1 mol/L, and the etchant together with its waters at 1 mol/L, each in the continuum.", "cluster": {"centre": "Si2", "centre's_charge": 0.14, "centre's_neighbours": [{"atoms": "Si2–Br5", "group": "Br, which leaves", "length_ang": 2.303, "bond_order": 0.86, "charge": -0.32, "hydrogen_bonds_accepted": 0}, {"atoms": "Si2–Si1", "group": "SiH₃", "length_ang": 2.346, "bond_order": 0.97, "charge": 0.42, "angle_from_the_leaving_atom": 106}, {"atoms": "Si2–Si3", "group": "SiH₃", "length_ang": 2.346, "bond_order": 0.97, "charge": 0.42, "angle_from_the_leaving_atom": 106}, {"atoms": "Si2–Si4", "group": "SiH₃", "length_ang": 2.346, "bond_order": 0.97, "charge": 0.42, "angle_from_the_leaving_atom": 106}], "highest_filled_eV": -9.547, "lowest_empty_eV": 0.407}, "etchant_with_its_waters": {"molecules": "F⁻ + H₂O", "highest_filled_eV": -10.599}}, "mechanism": "associative: the centre takes a new group, and the bond breaks afterwards", "lowest_path_found": [{"point": "the reactants' complex", "molecules": "Si₄H₉Br + F⁻ + H₂O", "free_energy_at_25_C_kJ_per_mol": {"ωB97M-V": 21.1, "PBE0-D3(BJ)": 28.8, "r²SCAN-D4": 21.7, "LC-ωPBE-D3(BJ)": 29.1, "CCSD(T)": 27.9, "ωB97M-V in C-PCM": 21.5}, "energy_without_thermal_terms_by_ωB97M-V_kJ_per_mol": -26.1, "centre": "Si2", "centre's_charge": 0.17, "centre's_neighbours": [{"atoms": "Si2–Br5", "group": "Br, which leaves", "length_ang": 2.322, "bond_order": 0.84, "charge": -0.33, "hydrogen_bonds_accepted": 0}, {"atoms": "Si2–Si1", "group": "SiH₃", "length_ang": 2.349, "bond_order": 0.97, "charge": 0.4, "angle_from_the_leaving_atom": 103}, {"atoms": "Si2–Si3", "group": "SiH₃", "length_ang": 2.338, "bond_order": 0.97, "charge": 0.45, "angle_from_the_leaving_atom": 106}, {"atoms": "Si2–Si4", "group": "SiH₃", "length_ang": 2.338, "bond_order": 0.97, "charge": 0.45, "angle_from_the_leaving_atom": 106}]}, {"point": "held point 1", "what": "No lower saddle was found for this part, in which Si2–F6 forms. In its place this is the structure relaxed with Si2–F6 held apart, from which DFT falls to the bonded side when it's let go.", "force_left_on_that_bond_eV_per_ang": 0.14, "free_energy_at_25_C_kJ_per_mol": {"ωB97M-V": 17.4, "PBE0-D3(BJ)": 24.0, "r²SCAN-D4": 17.0, "LC-ωPBE-D3(BJ)": 23.8, "CCSD(T)": 23.0, "ωB97M-V in C-PCM": 20.6}, "energy_without_thermal_terms_by_ωB97M-V_kJ_per_mol": -26.6, "note": "By ωB97M-V, with the thermal terms, it lies under a neighbouring minimum, and so is no barrier from that side.", "centre": "Si2", "centre's_charge": 0.15, "centre's_neighbours": [{"atoms": "Si2–Br5", "group": "Br, which leaves", "length_ang": 2.32, "bond_order": 0.83, "charge": -0.34, "hydrogen_bonds_accepted": 0}, {"atoms": "Si2–Si1", "group": "SiH₃", "length_ang": 2.342, "bond_order": 0.97, "charge": 0.45, "angle_from_the_leaving_atom": 104}, {"atoms": "Si2–Si3", "group": "SiH₃", "length_ang": 2.347, "bond_order": 0.98, "charge": 0.41, "angle_from_the_leaving_atom": 103}, {"atoms": "Si2–Si4", "group": "SiH₃", "length_ang": 2.342, "bond_order": 0.97, "charge": 0.44, "angle_from_the_leaving_atom": 105}, {"atoms": "Si2–F6", "group": "F", "length_ang": 3.275, "bond_order": 0, "charge": -0.79, "hydrogen_bonds_accepted": 1, "angle_from_the_leaving_atom": 139}], "other_imaginary_modes_counted_as_real_per_cm": ["5i"]}, {"point": "intermediate 1", "what": "an adduct", "molecules": "Si₄H₉BrF⁻ + H₂O", "free_energy_at_25_C_kJ_per_mol": {"ωB97M-V": -79.3, "PBE0-D3(BJ)": -65.5, "r²SCAN-D4": -71.7, "LC-ωPBE-D3(BJ)": -64.4, "CCSD(T)": -73.8, "ωB97M-V in C-PCM": -90.0}, "energy_without_thermal_terms_by_ωB97M-V_kJ_per_mol": -128.0, "centre": "Si2", "centre's_charge": 0.46, "centre's_neighbours": [{"atoms": "Si2–Br5", "group": "Br, which leaves", "length_ang": 2.943, "bond_order": 0.23, "charge": -0.71, "hydrogen_bonds_accepted": 0}, {"atoms": "Si2–Si1", "group": "SiH₃", "length_ang": 2.341, "bond_order": 0.97, "charge": 0.39, "angle_from_the_leaving_atom": 79}, {"atoms": "Si2–Si3", "group": "SiH₃", "length_ang": 2.343, "bond_order": 0.97, "charge": 0.39, "angle_from_the_leaving_atom": 79}, {"atoms": "Si2–Si4", "group": "SiH₃", "length_ang": 2.341, "bond_order": 0.97, "charge": 0.4, "angle_from_the_leaving_atom": 79}, {"atoms": "Si2–F6", "group": "F", "length_ang": 1.716, "bond_order": 0.48, "charge": -0.61, "hydrogen_bonds_accepted": 1, "angle_from_the_leaving_atom": 180}]}, {"point": "held point 2", "what": "No clearly lower saddle was found for this part, in which Si2–Br5 breaks. So B3LYP-D4 held that bond at a series of lengths, and relaxed each structure from its neighbour, starting from an arrangement that the learned potential had searched for. All of that scan lies under a minimum with the bond whole, in another arrangement, so this is that minimum, with the bond held. Any barrier between the two arrangements isn't counted.", "scan's_lengths_ang": [2.95, 3.06], "scan's_B3LYP-D4_energies_above_a_minimum_with_the_bond_whole_kJ_per_mol": [-3.5, -4.2], "free_energy_at_25_C_kJ_per_mol": {"ωB97M-V": -78.8, "PBE0-D3(BJ)": -65.0, "r²SCAN-D4": -71.2, "LC-ωPBE-D3(BJ)": -63.9, "CCSD(T)": -73.3, "ωB97M-V in C-PCM": -89.5}, "energy_without_thermal_terms_by_ωB97M-V_kJ_per_mol": -128.0, "centre": "Si2", "centre's_charge": 0.46, "centre's_neighbours": [{"atoms": "Si2–Br5", "group": "Br, which leaves", "length_ang": 2.943, "bond_order": 0.23, "charge": -0.71, "hydrogen_bonds_accepted": 0}, {"atoms": "Si2–Si1", "group": "SiH₃", "length_ang": 2.341, "bond_order": 0.97, "charge": 0.39, "angle_from_the_leaving_atom": 79}, {"atoms": "Si2–Si3", "group": "SiH₃", "length_ang": 2.343, "bond_order": 0.97, "charge": 0.39, "angle_from_the_leaving_atom": 79}, {"atoms": "Si2–Si4", "group": "SiH₃", "length_ang": 2.341, "bond_order": 0.97, "charge": 0.4, "angle_from_the_leaving_atom": 79}, {"atoms": "Si2–F6", "group": "F", "length_ang": 1.716, "bond_order": 0.48, "charge": -0.61, "hydrogen_bonds_accepted": 1, "angle_from_the_leaving_atom": 180}]}, {"point": "the products' complex", "molecules": "Si₄H₉F + Br⁻ + H₂O", "free_energy_at_25_C_kJ_per_mol": {"ωB97M-V": -84.3, "PBE0-D3(BJ)": -71.0, "r²SCAN-D4": -76.9, "LC-ωPBE-D3(BJ)": -70.2, "CCSD(T)": -79.0, "ωB97M-V in C-PCM": -94.5}, "energy_without_thermal_terms_by_ωB97M-V_kJ_per_mol": -131.7, "centre": "Si2", "centre's_charge": 0.5, "centre's_neighbours": [{"atoms": "Si2–Br5", "group": "Br, which leaves", "length_ang": 3.082, "bond_order": 0.16, "charge": -0.7, "hydrogen_bonds_accepted": 1}, {"atoms": "Si2–Si1", "group": "SiH₃", "length_ang": 2.346, "bond_order": 0.97, "charge": 0.38}, {"atoms": "Si2–Si3", "group": "SiH₃", "length_ang": 2.347, "bond_order": 0.97, "charge": 0.39}, {"atoms": "Si2–Si4", "group": "SiH₃", "length_ang": 2.347, "bond_order": 0.97, "charge": 0.39}, {"atoms": "Si2–F6", "group": "F", "length_ang": 1.687, "bond_order": 0.52, "charge": -0.63, "hydrogen_bonds_accepted": 0}], "imaginary_modes_counted_as_real_per_cm": ["22i"]}], "barrier": {"at_25_C_kJ_per_mol": {"ωB97M-V": 21.1, "PBE0-D3(BJ)": 28.8, "r²SCAN-D4": 21.7, "LC-ωPBE-D3(BJ)": 29.1, "CCSD(T)": 27.9, "ωB97M-V in C-PCM": 21.5}, "range_over_the_methods_kJ_per_mol": 8.0, "that_range_as_percent_of_ωB97M-V's_barrier": 38, "by_ωB97M-V_it_runs": "from the separate reactants to the reactants' complex", "its_parts_by_ωB97M-V_kJ_per_mol": {"energy_in_a_vacuum": -132.4, "the_continuum": 106.3, "zero_point_energy": 6.8, "thermal_enthalpy": 2.8, "minus_T_times_entropy": 37.6}, "the_same_rise_by_the_structures'_B3LYP-D4_kJ_per_mol": 32.9, "the_same_rise_in_repeats_kJ_per_mol": {"ωB97M-V/def2-QZVPPD": 21.6, "ωB97M-V by Psi4": 20.9}}, "rates": [{"celsius": 25, "barrier_by_ωB97M-V_kJ_per_mol": 21.1, "log10_of_the_rate_per_second_with_1_mol_per_L_of_etchant": {"ωB97M-V": 9.1, "PBE0-D3(BJ)": 7.7, "r²SCAN-D4": 9.0, "LC-ωPBE-D3(BJ)": 7.7, "CCSD(T)": 7.9, "ωB97M-V in C-PCM": 9.0}}, {"celsius": 80, "barrier_by_ωB97M-V_kJ_per_mol": 28.6, "log10_of_the_rate_per_second_with_1_mol_per_L_of_etchant": {"ωB97M-V": 8.6, "PBE0-D3(BJ)": 7.5, "r²SCAN-D4": 8.6, "LC-ωPBE-D3(BJ)": 7.5, "CCSD(T)": 7.6, "ωB97M-V in C-PCM": 8.6}}], "net_reaction": {"about": "That bond's reaction with the neutral reagent, between separate molecules in the continuum with no explicit water, each at 1 mol/L but for water, which is pure. Against eight measured equilibria, ωB97M-V's net reactions are 28 kJ/mol (109%) too favourable for the four in which HF replaces a borate's OH, and 6 (47%) off on average for the rest. Against the NBS tables (Wagman et al., J. Phys. Chem. Ref. Data 11, Suppl. 2, 1982), ωB97M-V in SMD hydrates a lone HF 14 kJ/mol (43%) too weakly, and a water 4 kJ/mol (16%) too strongly, which by itself makes the side with HF too high.", "smiles": "F + [SiH3][Si]([SiH3])([SiH3])Br >> Br + F[Si]([SiH3])([SiH3])[SiH3]", "free_energy_at_25_C_kJ_per_mol": {"ωB97M-V": -4.9, "PBE0-D3(BJ)": 5.1, "r²SCAN-D4": -7.2, "LC-ωPBE-D3(BJ)": -0.6, "CCSD(T)": -0.7, "ωB97M-V in C-PCM": -8.6}, "energy_without_thermal_terms_by_ωB97M-V_kJ_per_mol": 3.7}, "starts_in_the_search": 9636, "doubts": ["Some of these results are doubtful; see the notes after them."], "series": ["Si–Br, with H or SiH₃ on the centre, in which what changes is the number of SiH₃ groups on the centre", "Si(SiH₃)₃–Br with each etchant"], "structures_ang": {"the separate cluster": ["Si 1.921 -0.595 1.038", "Si -0.146 0.277 0.353", "Si -1.798 -1.371 0.111", "Si 0.032 1.670 -1.526", "Br -0.856 1.632 2.076", "H 1.742 -1.371 2.292", "H 2.877 0.517 1.278", "H 2.455 -1.486 -0.024", "H -1.923 -2.139 1.376", "H -3.098 -0.729 -0.208", "H -1.415 -2.291 -0.992", "H 0.496 0.867 -2.688", "H -1.294 2.265 -1.833", "H 1.008 2.754 -1.251"], "the reactants' complex": ["Si 1.371 -0.636 -2.542", "Si 0.444 -0.193 -0.429", "Si -1.355 -1.607 0.050", "Si 0.121 2.096 -0.078", "Br 2.147 -0.823 1.019", "F -1.705 0.719 1.420", "O -0.414 0.292 3.542", "H 0.397 -0.284 -3.612", "H 2.607 0.164 -2.748", "H 1.711 -2.078 -2.670", "H -2.634 -1.087 -0.490", "H -1.089 -2.881 -0.692", "H -1.450 -1.986 1.477", "H 1.168 2.795 -0.890", "H 0.347 2.518 1.322", "H -1.182 2.562 -0.610", "H -0.931 0.462 2.684", "H 0.448 -0.034 3.246"], "held point 1": ["Si -1.719 -0.766 -1.322", "Si 0.227 0.469 -0.901", "Si 2.154 -0.862 -0.759", "Si 0.110 2.075 0.799", "Br 0.563 1.695 -2.842", "F -2.027 0.124 1.451", "O -0.435 -1.558 2.392", "H -1.860 -1.952 -0.446", "H -1.577 -1.276 -2.719", "H -2.930 0.088 -1.297", "H 2.232 -1.761 -1.941", "H 3.358 0.010 -0.740", "H 2.134 -1.686 0.477", "H 0.366 1.504 2.142", "H 1.208 3.048 0.523", "H -1.164 2.832 0.759", "H -1.071 -0.857 2.005", "H 0.430 -1.126 2.417"], "intermediate 1": ["Si -1.197 -1.579 1.172", "Si -0.181 0.290 0.194", "Si 2.025 -0.006 -0.535", "Si -0.692 2.371 1.138", "Br 1.259 0.133 2.757", "F -1.021 0.379 -1.299", "O -0.561 -1.563 -3.270", "H -2.241 -2.121 0.248", "H -1.883 -1.242 2.446", "H -0.227 -2.676 1.418", "H 2.914 1.100 -0.097", "H 2.595 -1.299 -0.077", "H 2.059 -0.024 -2.030", "H -1.564 3.146 0.203", "H 0.525 3.189 1.372", "H -1.442 2.235 2.413", "H -0.754 -0.874 -2.606", "H 0.386 -1.459 -3.448"], "held point 2": ["Si -1.197 -1.579 1.172", "Si -0.181 0.290 0.194", "Si 2.025 -0.006 -0.535", "Si -0.692 2.371 1.138", "Br 1.259 0.133 2.757", "F -1.021 0.379 -1.299", "O -0.561 -1.563 -3.270", "H -2.241 -2.121 0.248", "H -1.883 -1.242 2.446", "H -0.227 -2.676 1.418", "H 2.914 1.100 -0.097", "H 2.595 -1.299 -0.077", "H 2.059 -0.024 -2.030", "H -1.564 3.146 0.203", "H 0.525 3.189 1.372", "H -1.442 2.235 2.413", "H -0.754 -0.874 -2.606", "H 0.386 -1.459 -3.448"], "the products' complex": ["Si -1.748 -0.760 -0.372", "Si -0.021 -0.395 1.173", "Si 2.072 -1.251 0.546", "Si 0.024 1.740 2.146", "Br 0.802 1.418 -1.179", "F -0.467 -1.382 2.466", "O -0.611 0.534 -4.075", "H -1.251 -1.353 -1.640", "H -2.504 0.481 -0.681", "H -2.721 -1.733 0.212", "H 2.075 -1.774 -0.844", "H 3.159 -0.251 0.695", "H 2.411 -2.399 1.443", "H 1.371 2.363 2.078", "H -0.970 2.660 1.539", "H -0.325 1.613 3.594", "H -1.089 -0.288 -3.887", "H -0.206 0.775 -3.213"]}, "notes_on_the_results": {"doubts": ["The highest point of the climb is the reactants' complex, and no saddle, so the barrier is only a rough one."]}, "run_times": ["search by a learned potential (OrbMol-v2) plus a model of solvation, 5 runs (4 to 18 atoms): 19 to 863 s each on 16 vCPUs (AMD EPYC, Intel Xeon).", "convergence of saddles, with the descents to their ends, by B3LYP-D4 in C-PCM water, in PySCF, 2 runs (18 atoms): 429 to 578 s each on 8 vCPUs (AMD EPYC, Intel Xeon).", "relaxation of the lowest candidates by B3LYP-D4 in C-PCM water, in PySCF, 4 runs (14 to 18 atoms): 30 to 311 s each on 8 vCPUs (AMD EPYC, Intel Xeon).", "vibrations by B3LYP-D4 in C-PCM water, in PySCF, 7 runs (14 to 18 atoms): 146 to 441 s each on 16 vCPUs (AMD EPYC, Intel Xeon).", "def2-TZVPD single points in PySCF, in four functionals in SMD water, and in ωB97M-V also in C-PCM and a vacuum, 10 runs (2 to 18 atoms): 11 to 386 s each on 4 vCPUs (AMD EPYC, Intel Xeon).", "relaxed scan of a bond by B3LYP-D4 in C-PCM water, in PySCF (18 atoms): 74 s on 8 vCPUs (AMD EPYC).", "search by a learned potential (OrbMol-v2) plus a model of solvation, 3 runs (2 to 4 atoms): 11 to 18 s each on 4 vCPUs (AMD EPYC).", "relaxation of the lowest candidates by B3LYP-D4 in C-PCM water, in PySCF, 4 runs (2 to 14 atoms): 12 to 28 s each on 4 vCPUs (AMD EPYC).", "vibrations by B3LYP-D4 in C-PCM water, in PySCF, 3 runs (2 to 4 atoms): 7 s each on 4 vCPUs (AMD EPYC).", "ωB97M-V/def2-QZVPPD single point in SMD water, in PySCF, 4 runs (18 atoms): 175 to 244 s each on 8 vCPUs (AMD EPYC).", "ωB97M-V/def2-QZVPPD single point in SMD water, in PySCF, 2 runs (4 to 14 atoms): 14 to 96 s each on 4 vCPUs (Intel Xeon)."]}